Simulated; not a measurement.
{"formula": "EuAmV2O8", "space_group": "I-4m2", "property": "plasma frequency and Fermi velocity", "method": {"name": "r²SCAN", "program": "The DFT code and BoltzTraP2 26.3.1", "known_error": "In our tests on 28 metals, its plasma frequencies missed the measured ones by 13% in the median and were mostly too high, most of all in the magnets Fe and FeSn, at 1.7 and 2.6 times the measured."}, "notes": ["BoltzTraP2 interpolated the bands from 904 irreducible k-points. The sums over the Fermi surface are at 300 K, without spin–orbit coupling, averaged over magnetic domains. The plasma frequency is Drude's, unscreened. All electrons are taken to have one mean free path λ, which isn't calculated. Correlations that make electrons heavier are left out.", "In reality an actinide's 5f bands are much changed by spin–orbit coupling and by correlation, which are left out, so these figures are only a rough guide wherever those bands reach the Fermi level.", "r²SCAN puts europium's filled 4f states too high, so the real crystal may be a semiconductor, with no Fermi surface.", "These are the figures of the magnetic order that is given, and can change much with that order.", "The remaining notes are on the crystal's structure and ground state.", "Nearly all the compounds of Am from which the hull is built are copies of like elements' compounds, so a missing competing phase is likelier than usual.", "r²SCAN can make the volume of a compound of divalent Eu 5% too small. It also binds trivalent Eu too weakly, by about 0.6 eV for each Eu atom beyond its usual error, in our test against measurement.", "A partly filled 5f shell has several states in r²SCAN, and a calculation can end in one that is up to 0.1 eV per atom above the lowest, with another gap and another ranking of the magnetic orders. In our tests against measurement, r²SCAN bound trivalent americium too weakly, by about 0.8 eV for each Am atom, and tetravalent by 0.4. So it can make americium divalent where it really isn't.", "The ground state's moments on americium are the spins alone, without the orbital moments that spin–orbit coupling brings. In trivalent americium, the usual kind, the orbital moment cancels the spin, so americium may really have no moment.", "r²SCAN can give a metal moments that are too large, or that the real one lacks, and can choose the wrong order."], "caution": "Some of these results are doubtful; see the notes after them.", "values": {"plasma_frequency_eV": 0.31, "rms_fermi_velocity_1e5_m_per_s": 0.23, "resistivity_times_mean_free_path_1e-16_ohm_m2": 144, "lowest_plasma_frequency_eV": 0.19, "highest_plasma_frequency_eV": 0.47, "resistivity_times_mean_free_path_along_best_axis_1e-16_ohm_m2": 69.0, "resistivity_times_mean_free_path_along_worst_axis_1e-16_ohm_m2": 314, "spin_polarisation_of_current_percent": 100}, "structure": {"cell": {"a": 7.28, "c": 6.392}, "sites": [["Eu", "2a", 0, 0, 0], ["Am", "2c", 0, 0.5, 0.25], ["V", "2b", 0, 0, 0.5], ["V", "2d", 0, 0.5, 0.75], ["O", "8i", 0.1822, 0, 0.6692], ["O", "8i", 0.32, 0, 0.0784]], "relaxed_in": "r²SCAN", "starting_structure": "a guess, made by putting other elements into another crystal's structure, with its cell estimated from like compounds, by learned potentials and a fit to DFT's volumes"}, "ground_state": {"method": "r²SCAN", "program": "dft", "energy_above_hull_meV_per_atom": 0, "magnetic_order": "ferromagnetic", "kind_of_order_is_decided_in_this_method": false}, "notes_on_the_results": {"notes": ["The plasma frequency is 0.19 eV in the ab plane and 0.47 along c, with a root mean square of 0.31.", "The resistivity times λ is 314 × 10⁻¹⁶ Ω m² in the ab plane and 69.0 along c, with a harmonic mean of 144.", "The mean plasma frequency is 0.31 eV for the majority spin and 0.00 eV for the minority spin, which add in squares. In these sums the two spins have 0.98 and 0.00 states per eV and atom. With one relaxation time, the current's spin polarisation is 100%, in favour of the majority spin.", "A plasma frequency under 0.2 eV may be mostly the k-mesh's noise.", "The remaining notes are on the crystal's structure and ground state.", "Its Eu has a moment of about 6 μB, which marks it as trivalent, or nearly so. The real trivalent ion has no moment in its ground state, since its orbital moment, which is left out here, cancels its spin. r²SCAN also puts its one empty majority-spin 4f level at or just above the Fermi level, which closes any real gap or makes it far too narrow.", "The magnetic order is undecided, since the lowest states are too close to rank with confidence.", "A distortion to a lower symmetry strains the crystal by up to 0.9% and shifts atoms by up to 0.02 Å, which is averaged out in the structure that is given.", "The ground state's Fermi level lies less than 0.1 eV below a gap of about 0.4 eV, with 1 hole between them for every 12 atoms. r²SCAN puts europium's filled 4f states too high, which often closes a gap, and then makes its magnetic order unreliable. In that functional the crystal's electrons nearly fill whole bands, so the real one may well be a semiconductor. r²SCAN puts the filled 5f levels of americium too high and the empty ones too low, which can close a gap, and then makes its magnetic order unreliable."]}, "run_times": {"this_property": ["r²SCAN single point with band energies, 6 runs (12 atoms, 8×8×8 k-mesh, spin-polarised): from 4.8 min (bands at 452 k-points) to 6.0 min (bands at 320 k-points) on 16 vCPUs (Intel Xeon), summing to 32 min.", "BoltzTraP2, band interpolation and Boltzmann transport, 3 runs (12 atoms, 4 bands): from 3 s (150 irreducible k-points) to 5 s (904 irreducible k-points) on 4 vCPUs (AMD EPYC), summing to 11 s.", "Together these used 8.5 vCPU-hours."]}}